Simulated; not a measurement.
{"formula": "ZnSe2", "space_group": "Pa-3", "property": "refractive index and optical absorption", "method": {"name": "r²SCAN by independent particles, moved to HSE06's gap, without excitons, local fields, phonons or spin–orbit coupling", "program": "dft", "known_error": "In our tests on 54 crystals with direct gaps over 1.2 eV, it missed the refractive index measured below the gap by 3% on average, while Abbe numbers were about a quarter too high, and absorption near the edge was often only half the measured."}, "notes": ["The onsets share the error of HSE06's gap. In our tests on 150 semiconductors to which it gave 1 to 4 eV, HSE06 missed the measured gap by 0.3 eV on average, and was up to about 1 eV too narrow in ionic ones.", "The remaining notes are on the crystal's structure and ground state.", "The gap in r²SCAN is typically 20 to 30% too narrow, by our tests."], "caution": "Some of these results are doubtful; see the notes after them.", "structure": {"cell": {"a": 6.307}, "sites": [["Zn", "4a", 0, 0, 0], ["Se", "8c", 0.3917, 0.3917, 0.3917]], "relaxed_in": "r²SCAN", "starting_structure": "a calculated one from the Materials Project"}, "values": {"refractive_index_at_long_wavelengths": 3.04, "electronic_permittivity": 9.22, "refractive_index_at_589_nm": 3.63, "abbe_number": null, "onset_of_direct_absorption_at_1_per_μm_eV": 2.14, "onset_above_band_gap_eV": 0.47, "onset_of_direct_absorption_at_10_per_μm_eV": 2.43, "direct_absorption_at_589_nm_per_μm": 0.33, "efficiency_of_an_ideal_solar_cell_0.5_μm_thick_by_direct_absorption_percent": 14.8}, "ground_state": {"method": "r²SCAN", "program": "dft", "energy_above_hull_meV_per_atom": 135, "magnetic_order": "none"}, "notes_on_the_results": {"notes": ["Every transition is moved up by 0.66 eV, which makes the least direct gap 2.00 eV, as in HSE06. The band gap in HSE06 is 1.66 eV, and without phonons nothing is absorbed between the two.", "The transition across r²SCAN's least direct gap, at Γ, is forbidden or nearly so: its Kane energy 2|p|²/m is under 0.01 eV. The first transition at that point whose mean Kane energy is 1 eV or more lies 0.73 eV higher.", "Up to 9 eV, the mean ε₂, smoothed, has peaks of 7.6 at 2.8 eV, 9.5 at 3.8 eV, 15 at 5.6 eV and 12 at 7.4 eV.", "Light of 589 nm lies above the direct gap, so the index there is the real part of a complex one, which we haven't tested and which can change fast with the wavelength. The index rises by 0.6611 from 656 to 486 nm, for an Abbe number of 4.0, which doesn't count, since the crystal absorbs at or near those wavelengths.", "Sunlight (AM1.5G) offers 23.6 mA/cm² above the band gap of 1.66 eV, of which a film 500 nm thick on a mirror, with no reflection at its front, absorbs 11.9 by direct transitions. With only the radiative loss of a perfect absorber with that gap, a film's efficiency would be 14.8%. With so indirect a gap a real film also absorbs with a phonon's help, as silicon does, and could be far more efficient."]}, "run_times": {"this_property": ["HSE06 single point with band energies (12 atoms, 54 k-points, bands at 1 k-point): 32 s on 16 vCPUs (Intel Xeon).", "r²SCAN single point with independent-particle optics, 2 runs (12 atoms, 5×5×5 k-mesh): 7 s (1 k-point for the optics, 18 empty bands) and 1.8 min (49 empty bands) on 4 vCPUs (AMD EPYC).", "Together these used 16 vCPU-minutes."]}}